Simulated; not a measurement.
{"formula": "Rb3Co(CN)6", "space_group": "P2_1/c", "property": "relaxed structure and formation energy", "method": {"name": "r²SCAN", "program": "dft", "known_error": "On compounds other than oxides and halides in our tests, it missed measured formation enthalpies by 0.06 eV per atom and volumes by 1.6% on average. Its competing phases and elements may have used one too. Put on one zero, their energies agreed within 0.13 meV per atom in nine of ten, but about one magnetic run in fifty ended in another state."}, "notes": ["A learned potential took the relaxation's first steps, and DFT finished it. No distortion of lower symmetry was looked for, except any that an order of spins or orbitals brings, so the crystal may be unstable against one.", "The hull is built from a list of measured and predicted phases of these elements, in the same method. Most of those were relaxed by a learned potential and then loosely by DFT, which in a few left the potential's cell as it was.", "In our tests the cohesive energies of 22 transition metals missed by 0.4 eV per atom on average, and a compound carries its elements' errors in proportion.", "A label such as Rb1 counts that element's sites, in the structure's order.", "Our list of phases has no other structure of this formula, so none was compared.", "The gap in r²SCAN is typically 20 to 30% too narrow, by our tests.", "r²SCAN puts the magnetic metals Cr, Fe and Co too low in energy beside many of their compounds, so this crystal's energy above the hull may be too high."], "values": {"formation_energy_eV_per_atom": -0.235, "energy_above_hull_meV_per_atom": 38, "cohesive_energy_eV_per_atom": 5.32, "band_gap_eV": 4.84, "gap_is_direct": false, "least_direct_gap_eV": 4.85, "density_g_per_cm3": 2.47, "volume_Å3_per_atom": 19.84, "magnetic_order": "none", "dimensions_of_bonding": 3, "is_polar": false, "nearest_neighbours_Å": {"C–N": 1.16, "Co–C": 1.87, "Rb–N": 2.92}, "neighbours": {"Rb1": "6 N (2 at 2.92, 2 at 3.08 and 2 at 3.09 Å) [RbN₆ octahedron, angles 84 to 96°]", "Rb2": "7 N at 3.01 to 3.50 Å [1 more N at 4.13 Å]", "Co": "6 C (2 at 1.87 and 4 at 1.88 Å) [CoC₆ octahedron]", "C1, C2 and C3": "1 N at 1.16 Å and 1 Co at 1.87 to 1.88 Å (N–C–Co 177 to 180°)", "N1 and N2": "1 C at 1.16 Å and 3 Rb at 2.92 to 3.25 Å", "N3": "1 C at 1.16 Å and 4 Rb at 3.08 to 3.50 Å"}, "shortest_distances_of_other_pairs_Å": {"Rb–C": 3.3}, "lowest_mixture_of_other_formulas": [{"formula": "RbC2N3", "space_group": "P2_1/c", "share_of_atoms": 0.562, "formation_energy_eV_per_atom": -0.251, "structure_is_from": "the Materials Project"}, {"formula": "Rb2CN2", "space_group": "C2/m", "share_of_atoms": 0.234, "formation_energy_eV_per_atom": -0.561, "structure_is_from": "the Materials Project"}, {"formula": "C", "share_of_atoms": 0.141}, {"formula": "Co", "share_of_atoms": 0.062}], "energy_above_that_mixture_meV_per_atom": 38}, "structure": {"cell": {"a": 7.242, "b": 10.615, "c": 8.688, "beta": 108.04}, "sites": [["Rb", "2a", 0, 0, 0], ["Rb", "4e", 0.4986, 0.2281, 0.1269], ["Co", "2c", 0, 0, 0.5], ["C", "4e", 0.1163, 0.6592, 0.0228], ["C", "4e", 0.1738, 0.0556, 0.3925], ["C", "4e", 0.181, 0.0463, 0.6983], ["N", "4e", 0.1952, 0.7439, 0.5406], ["N", "4e", 0.2811, 0.0895, 0.3254], ["N", "4e", 0.2936, 0.0731, 0.8219]], "relaxed_in": "r²SCAN", "before_relaxation": {"source": "a calculated one from the Materials Cloud three-dimensional crystals database, as copied in the data set Massive Atomic Diversity", "space_group": "P2_1/c", "cell": {"a": 7.24, "b": 10.524, "c": 8.594, "beta": 107.86}, "sites": [["Rb", "2a", 0, 0, 0], ["Rb", "4e", 0.499, 0.2249, 0.1261], ["Co", "2c", 0, 0, 0.5], ["C", "4e", 0.1175, 0.658, 0.0231], ["C", "4e", 0.1709, 0.0569, 0.3922], ["C", "4e", 0.1783, 0.0469, 0.6974], ["N", "4e", 0.1981, 0.7439, 0.5415], ["N", "4e", 0.2782, 0.0922, 0.3232], ["N", "4e", 0.2913, 0.0741, 0.8232]]}}, "notes_on_the_results": {"notes": ["The formation energy is relative to bcc Rb, ferromagnetic fcc Co (lower in r²SCAN than its usual form), graphite and N₂ molecules.", "No moments survive from a start with parallel spins.", "The band gap is indirect, from the zone-boundary point k = (0.5, 0, 0) to a point near k = (0.3, 0, −0.3). The least direct gap lies at Γ. Here k is in the reciprocal axes of the conventional cell."]}, "run_times": {"relaxation_and_ground_state": ["The learned potential PET-OMat, first guess at the structure, which DFT may not use (32 atoms): 10 s on 4 vCPUs (Intel Xeon).", "r²SCAN single point, 3 runs (32 atoms): from 10 s (60 k-points) to 14 s (20 k-points, spin-polarised) on 16 vCPUs (AMD EPYC), summing to 36 s.", "r²SCAN relaxation (32 atoms, 20 k-points, 5 steps): 13 s on 16 vCPUs (AMD EPYC).", "r²SCAN single point with band energies, 2 runs (32 atoms, 20 k-points): 19 s (bands at 52 k-points) and 29 s (bands at 68 k-points) on 16 vCPUs (AMD EPYC).", "Together these used 27 vCPU-minutes."]}}